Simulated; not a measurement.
{"what": "The least recoil energy that knocks H off a surface, as in sputtering and in the ion step of plasma atomic layer etching", "surface": "bare α-quartz SiO₂(0001), closed by siloxane bridges, then modified (added HCl: 10 in the cell, or 7.0 per nm²)", "kick": "It's given to the H atom, and not to the ligands that hang on it, along the outward normal.", "series": "Other records change the material, its ending, the modifier, its coverage, the kicked atoms or the angle.", "method": "Born–Oppenheimer molecular dynamics in plane-wave PAW DFT, with r²SCAN in VASP, a cutoff of 400 eV and no dipole correction. It has Γ alone, Gaussian smearing of 0.08 eV, whose free energy it follows, and the PAW files Cl, H, O and Si.", "search": "The kicked atoms are given one common velocity, and the rest start still, at 0 K. Velocity Verlet moves them on VASP's forces, with no thermostat and a time step that keeps each move under about 0.1 Å. As bonds stretch, the electrons are solved again from spin-polarised starts, and a lower state is taken. A trial near the threshold then goes back to about where that state became the lower. The energy that it still gains is added to the outward motion of the kicked atoms and their ligands. A trial ends once the leading atom has turned back, or has come clear, with whatever it carries, by 2.5 Å more than the covalent radii's sum and at least 4 Å, or by 0.8 Å less once it's over the whole slab and pulled by under 0.2 eV/Å. One that does neither in 1.6 ps or 700 steps, or that nears the slab's next image, counts as not leaving. One that is clear counts as leaving if it has energy to spare. That is its kinetic energy along the normal, less the binding that remains and the numerical drift of the total energy, of which a hot molecule, or one with atoms that weren't kicked, is charged only its rise's share. The binding comes from the slab and the fragment calculated apart, each neutral and as it stands. Kicks are tried until one that takes it off and one that doesn't lie within 6%. That assumes that a stronger kick never does less, which can fail where the atom runs into others or can take them with it. Where that seemed likely, a weaker kick was tried too.", "limits": "This is one site and one direction, and counts only the first flight. What leaves is taken to be neutral, and the electrons stay in their lowest state that was found. Their total spin is free to change, which a real flight may be too quick for, and would then cost more. There are no vibrations, which would spread the threshold, and no spin–orbit coupling, which would lower it for a heavy open-shell atom. It isn't the ion energy at which sputtering begins, since an ion passes on only part of its energy, and that has to be turned outwards.", "check_against_measurements": "Three thresholds in r²SCAN were checked against electron-beam damage. A threshold's largest part is the energy to free an atom, which was checked by 24 elements' cohesive energies, without zero-point or spin–orbit terms. In r²SCAN those are a mean of 0.36 eV (6%) off, and the differences between elements 0.51 eV (25%), of which 94% have the right sign. The three thresholds meet the marks that were set beforehand, and those differences miss theirs, of 20%. Neither check has a surface of this sort, so it's unchecked.", "slab": "Cl₁₀H₂₄O₇₇Si₃₅, over 144 Å². The slab was cut from the bulk crystal, with five planes of Si. Its lowest layers are held at the bulk's places, and their cut bonds are capped with OH. Its top was annealed with the learned potential PET-MAD-S 1.6, and r²SCAN+rVV10 then chose among several forms. Of the surface before its modification: Its highest filled level lies at its back. The modified layer is the lowest, in r²SCAN+rVV10 in our DFT code, of those that learned potentials proposed after 9,074 trial structures. A plasma leaves a layer that is less ordered, and often thicker. Its lattice is r²SCAN+rVV10's, from our DFT code. Its free atoms were relaxed in r²SCAN in VASP, to a largest force of 0.04 eV/Å.", "threshold_in_r²SCAN": {"eV": 5.99, "between_eV": [5.887, 6.211], "found": "where the spare energy vanishes, by interpolation", "the_H_leaves_just_above_it_as": "H", "ratio_to_the_frozen_removal_energy": 1.31, "note": "After a kick of 5.887 eV, H comes clear, but too slowly along the normal to get away. It then still has 1.2 eV of sideways motion, and wasn't followed further, so it might bounce off, and a kick under this threshold remove it in the end."}, "the_kicked_atoms": {"about": "In r²SCAN, before the kick. Bonds are judged by distance, up to 1.25 times the covalent radii's sum, but none is counted between a compound's cations, and only one for an H on a non-metal. Bader's charges scatter by about 0.1 e between like atoms.", "kicked_mass_Da": 1.0, "depth_of_the_H_under_the_highest_atom_Å": 0.05, "bonds_to_the_rest_Å": {"H–Cl": [1.3]}, "Bader_charges_e": {"the_kicked_H": 0.39, "mean_of_the_atoms_that_hold_it": {"Cl": -0.39}}, "the_slab's_gap_on_these_k_points_eV": 6.53}, "frozen_removal_energy": {"about": "The energy to take the kicked atoms far away with every atom frozen, theirs and the slab's, as single points on the r²SCAN structure. The slab and the free atoms are each neutral, and each the lowest that a few starting spins led to. The other methods start from r²SCAN's electronic states, and only rVV10 has long-range dispersion. Nothing relaxes, so it's more than a desorption energy.", "eV": {"r²SCAN": 4.56, "r²SCAN+rVV10": 4.58, "PBEsol": 4.8, "RPBE": 4.4, "HSE06": 4.6}, "the_methods": "agree that it costs energy", "spread_eV": 0.39, "spread_%_of_r²SCAN's": 8.6, "moments_in_r²SCAN_μB": {"free H": 1, "the slab that is left": 1.0}}, "trials_in_r²SCAN": [{"kick_eV": 5.887, "outcome": "H comes clear, but would fall back", "after_fs": 22, "steps_calculated": 61, "highest_rise_of_its_centre_with_any_ligands_still_near_it_Å": 0.21, "kinetic_energy_along_the_normal_eV": 0.01, "binding_that_remains_eV": 0.06, "spare_eV": -0.1, "gained_by_changes_of_spin_state_eV": 0.01, "drift_of_the_total_energy_%_of_the_kick": 0.7}, {"kick_eV": 6.211, "outcome": "H leaves", "after_fs": 18, "steps_calculated": 53, "highest_rise_of_its_centre_with_any_ligands_still_near_it_Å": 0.17, "kinetic_energy_along_the_normal_eV": 0.3, "binding_that_remains_eV": 0.04, "spare_eV": 0.23, "gained_by_changes_of_spin_state_eV": 0.01, "drift_of_the_total_energy_%_of_the_kick": 0.6}, {"kick_eV": 6.685, "outcome": "H leaves", "after_fs": 15, "steps_calculated": 48, "highest_rise_of_its_centre_with_any_ligands_still_near_it_Å": 0.16, "kinetic_energy_along_the_normal_eV": 0.88, "binding_that_remains_eV": 0.01, "spare_eV": 0.85, "gained_by_changes_of_spin_state_eV": 0.03, "drift_of_the_total_energy_%_of_the_kick": 0.3}], "the_slowest_flight_that_left": {"about": "In r²SCAN, after the kick of 6.211 eV. The rise, the kinetic energy and the pull are along the normal, for the centre of mass of the kicked atoms with any ligands that hung on them, less any that have broken away. Their moment is that within the PAW spheres, which hold only part of it.", "columns": ["fs", "rise_Å", "kinetic_energy_eV", "the_cell's_potential_energy_eV", "pull_back_eV_per_Å", "moment_μB"], "rows": [], "hardest_pull_eV_per_Å": 0.12, "at_a_rise_of_Å": 0.03, "as_H_comes_clear": {"angle_from_the_normal_deg": 64, "kinetic_energy_of_its_sideways_motion_eV": 1.28, "kinetic_energy_of_the_slab_eV": 0.15, "largest_move_of_an_atom_of_the_slab_Å": 0.1}}, "least_energy_of_a_particle_that_could_give_the_kick": {"about": "By the kinematics of one elastic head-on collision, from the r²SCAN threshold. They hold only for one direct hit from behind the atom, as by an electron that has crossed a thin foil, and aren't thresholds for a plasma's ions.", "an_ion_eV": {"He": 9.31, "Ne": 33.0, "Ar": 62.3, "Kr": 127.0, "Xe": 198.0}, "an_electron_keV": 2.74}, "tests_of_the_method": {"The frozen removal energy in r²SCAN on a shifted 2×2 mesh": {"eV": 4.56, "difference_eV": 0.0, "difference_%": 0.0}}, "structure": {"about": "In Å, with atoms counted from 0.", "cell": [[12.878, 0.0, 0.0], [-6.439, 11.153, 0.0], [0.0, 0.0, 26.7]], "symbols": ["Si", "Si", "Si", "Si", "Si", "Si", "Si", "O", "O", "O", "O", "O", "O", "O", "O", "O", "O", "O", "O", "O", "O", "Si", "Si", "Si", "Si", "Si", "Si", "Si", "O", "O", "O", "O", "O", "O", "O", "O", "O", "O", "O", "O", "O", "O", "H", "H", "H", "H", "H", "H", "H", "H", "H", "H", "H", "H", "H", "H", "O", "O", "Si", "O", "O", "Si", "O", "O", "Si", "O", "H", "O", "O", "Si", "O", "O", "Si", "O", "O", "Si", "O", "H", "O", "O", "Si", "O", "O", "Si", "O", "O", "Si", "O", "H", "O", "O", "Si", "O", "O", "Si", "O", "O", "Si", "O", "H", "O", "O", "Si", "O", "O", "Si", "O", "O", "Si", "O", "O", "O", "Si", "O", "O", "Si", "O", "O", "Si", "O", "O", "O", "Si", "O", "O", "Si", "O", "O", "Si", "O", "Cl", "Cl", "H", "Cl", "Cl", "H", "Cl", "Cl", "Cl", "Cl", "Cl", "H", "H", "Cl", "H", "H"], "positions": [[-0.493, 2.562, 3.098], [-1.413, 7.342, 3.098], [4.106, 0.968, 3.098], [3.186, 5.748, 3.098], [2.267, 10.528, 3.098], [7.786, 4.155, 3.098], [6.866, 8.935, 3.098], [0.478, 3.7, 3.697], [-0.442, 8.48, 3.697], [5.077, 2.107, 3.697], [4.157, 6.887, 3.697], [9.677, 0.514, 3.697], [8.757, 5.293, 3.697], [-5.042, 10.073, 3.697], [-2.709, 11.097, 4.291], [2.81, 4.724, 4.291], [1.891, 9.504, 4.291], [7.41, 3.131, 4.291], [6.49, 7.911, 4.291], [-0.869, 1.538, 4.291], [-1.789, 6.317, 4.291], [-3.974, 10.299, 4.89], [1.545, 3.926, 4.89], [0.625, 8.706, 4.89], [6.144, 2.333, 4.89], [5.224, 7.113, 4.89], [10.744, 0.739, 4.89], [-3.054, 5.519, 4.89], [0.299, 1.628, 2.0], [-0.621, 6.408, 2.0], [4.898, 0.035, 2.0], [3.978, 4.815, 2.0], [3.058, 9.595, 2.0], [8.578, 3.222, 2.0], [7.658, 8.001, 2.0], [-1.658, 3.46, 2.441], [-2.578, 8.24, 2.441], [2.942, 1.867, 2.441], [2.022, 6.647, 2.441], [7.541, 0.274, 2.441], [6.621, 5.054, 2.441], [5.701, 9.833, 2.441], [0.004, 0.703, 2.009], [-0.916, 5.483, 2.009], [-1.836, 10.263, 2.009], [3.683, 3.89, 2.009], [2.764, 8.669, 2.009], [8.283, 2.296, 2.009], [7.363, 7.076, 2.009], [10.314, 3.192, 2.192], [-3.484, 7.972, 2.192], [2.035, 1.599, 2.192], [1.115, 6.379, 2.192], [6.634, 0.006, 2.192], [5.714, 4.786, 2.192], [4.794, 9.565, 2.192], [2.03, 2.519, 5.506], [-4.66, 11.144, 6.089], [1.752, 1.479, 6.712], [0.317, 1.733, 7.398], [2.883, 1.675, 7.847], [-0.446, 2.578, 8.547], [0.526, 3.703, 9.181], [3.739, -0.034, 9.737], [2.589, -1.0, 10.289], [2.37, 2.364, 10.635], [2.025, 1.76, 11.308], [1.11, 7.298, 5.502], [-5.587, 15.921, 6.085], [0.823, 6.256, 6.706], [-0.617, 6.51, 7.379], [1.953, 6.444, 7.843], [-1.371, 7.36, 8.532], [-0.39, 8.49, 9.14], [2.837, 4.749, 9.742], [1.691, 3.777, 10.299], [1.433, 7.138, 10.607], [1.274, 10.811, 14.444], [6.633, 0.927, 5.508], [-0.057, 9.55, 6.089], [6.344, -0.116, 6.711], [4.901, 0.131, 7.377], [7.461, 0.079, 7.865], [4.15, 0.968, 8.54], [5.143, 2.085, 9.159], [8.334, -1.613, 9.769], [7.178, -2.597, 10.299], [6.893, 0.777, 10.72], [6.836, 0.463, 11.633], [5.713, 5.707, 5.505], [-0.979, 14.33, 6.088], [5.43, 4.664, 6.708], [3.989, 4.915, 7.381], [6.556, 4.858, 7.85], [3.227, 5.754, 8.535], [4.208, 6.883, 9.152], [7.417, 3.169, 9.758], [6.264, 2.198, 10.313], [6.067, 5.582, 10.646], [5.691, 4.953, 11.28], [4.78, 10.484, 5.508], [-1.903, 19.108, 6.088], [4.494, 9.442, 6.711], [3.053, 9.687, 7.391], [5.617, 9.645, 7.855], [2.292, 10.523, 8.548], [3.281, 11.649, 9.167], [6.497, 7.961, 9.745], [5.358, 6.971, 10.283], [5.14, 10.367, 10.702], [10.307, 4.114, 5.51], [3.62, 12.738, 6.089], [10.028, 3.072, 6.715], [8.594, 3.324, 7.404], [11.159, 3.266, 7.852], [7.826, 4.168, 8.552], [8.802, 5.299, 9.174], [12.02, 1.574, 9.753], [10.878, 0.59, 10.281], [10.649, 3.98, 10.646], [9.388, 8.89, 5.5], [2.691, 17.518, 6.085], [9.1, 7.853, 6.706], [7.663, 8.119, 7.384], [10.229, 8.048, 7.842], [6.901, 8.959, 8.537], [7.866, 10.095, 9.165], [11.107, 6.361, 9.742], [9.961, 5.389, 10.295], [9.687, 8.729, 10.62], [9.154, 6.085, 12.057], [13.553, 11.938, 14.234], [7.545, -4.592, 11.31], [8.916, -2.276, 14.856], [5.483, 10.769, 14.588], [3.608, 9.506, 14.811], [1.8, -0.292, 12.053], [0.897, 4.482, 12.063], [6.327, -1.964, 12.043], [-2.868, 1.316, 12.027], [5.414, 2.965, 12.026], [4.954, 11.429, 13.612], [4.713, 9.687, 11.245], [4.511, 7.683, 12.021], [9.345, 8.145, 11.312], [10.289, 3.404, 11.334]], "held_atoms": [0, 1, 2, 3, 4, 5, 6, 7, 8, 9, 10, 11, 12, 13, 14, 15, 16, 17, 18, 19, 20, 21, 22, 23, 24, 25, 26, 27, 28, 29, 30, 31, 32, 33, 34, 35, 36, 37, 38, 39, 40, 41, 42, 43, 44, 45, 46, 47, 48, 49, 50, 51, 52, 53, 54, 55], "kicked_atoms": [135], "direction_of_the_kick": [0, 0, 1], "moves_of_over_0.2_Å_by_the_end_of_the_trial_at_6.211_eV": {"H 135": [-1.89, -1.0, 3.21]}}, "run_times": ["r²SCAN relaxation in VASP (146 atoms): 935 s on 32 vCPUs (Intel Xeon).", "single point in VASP (r²SCAN), 7 runs (145 to 146 atoms): 130 to 683 s each on 32 vCPUs (AMD EPYC, Intel Xeon).", "single points of a free atom or molecule in VASP, in several spin states (r²SCAN) (1 atoms): 19 s on 16 vCPUs (Intel Xeon).", "a leg of a r²SCAN trajectory in VASP, 5 runs (146 atoms): 807 to 4,624 s each on 32 vCPUs (AMD EPYC, Intel Xeon).", "single points in VASP (r²SCAN, r²SCAN+rVV10, PBEsol, RPBE), 2 runs (145 to 146 atoms): 176 to 349 s each on 32 vCPUs (AMD EPYC, Intel Xeon).", "single points of a free atom or molecule in VASP, in several spin states (r²SCAN, r²SCAN+rVV10, PBEsol, RPBE) (1 atoms): 44 s on 16 vCPUs (Intel Xeon).", "r²SCAN single point in VASP, with Bader's charges by critic2 (146 atoms): 134 s on 32 vCPUs (Intel Xeon).", "single points in VASP (r²SCAN, HSE06), 2 runs (145 to 146 atoms): 731 to 3,217 s each on 32 vCPUs (AMD EPYC).", "single points of a free atom or molecule in VASP, in several spin states (r²SCAN, HSE06) (1 atoms): 64 s on 16 vCPUs (AMD EPYC)."]}